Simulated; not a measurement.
{"formula": "HfFe3Ge2", "space_group": "P6_3/mmc", "property": "orbital make-up of the electronic states", "method": {"name": "r²SCAN, with Löwdin's projections of the states", "program": "our DFT code", "known_error": "In our tests on 61 crystals, our DFT code and VASP agreed within 0.05 eV on a centre and 1 point on a share nine times in ten, but another choice of orbitals often changes a share by 10 to 60% of itself, and typically moves a centre by 0.1 eV, or by 0.3 for an early metal's d and 0.7 for a metal's p."}, "notes": ["Our DFT code projects the states on free atoms' orbitals, made orthogonal by Löwdin's method, and our own script averages over energy, so counts and shares are approximate.", "A shell's centre is the mean energy of the middle 80% of its filled states, over all its element's atoms, and its marks are the means around their 10% and 90% points. Its count includes its share of the bonds, so a formally empty shell has one too.", "Energies are from the Fermi level, and states are counted down to −12 eV, or −17 for Hf 5d, Ge 4s and Ge 4p. A shell may have gaps between its marks, so its centre is a mean and needn't be a level. Weight in a distant band can pull a mark far out, and the centre too.", "Densities of states are of both spins, and are converged to about 5%, except beside narrow peaks and in dips. Those at the Fermi level are averaged over about 0.1 eV, so beside a steep edge they take in its tail.", "The rest of the states lies in shells that aren't named, such as most elements' outer s, or in no orbital, as between the atoms. Most metals' empty p shells aren't projected on, so their neighbours' counts and shares take in part of that weight.", "These states are calculated without spin–orbit coupling, which would split Hf 5d.", "The remaining notes are on the crystal's structure and ground state.", "r²SCAN puts the magnetic metals Cr, Fe and Co too low in energy beside many of their compounds, so one that has been made can seem unstable, most of all where that element is among its competing phases.", "r²SCAN can give a metal moments that are too large, or that the real one lacks, and can choose the wrong order."], "structure": {"cell": {"a": 3.996, "c": 12.437}, "sites": [["Hf", "2b", 0, 0, 0.25], ["Fe", "2a", 0, 0, 0], ["Fe", "4f", "1/3", "2/3", 0.0764], ["Ge", "4f", "1/3", "2/3", 0.6226]], "relaxed_in": "r²SCAN", "starting_structure": "a calculated one from the Alexandria database"}, "values": {"filled_shells": {"Hf 5d": {"electrons_per_atom": 3.2, "centre_eV": -2.61, "lower_mark_eV": -7.4, "upper_mark_eV": -0.5}, "Fe 3d": {"electrons_per_atom": 6.8, "centre_eV": -2.63, "lower_mark_eV": -4.8, "upper_mark_eV": -0.8}, "Ge 4s": {"electrons_per_atom": 1.4, "centre_eV": -9.79, "lower_mark_eV": -11.2, "upper_mark_eV": -5.5}, "Ge 4p": {"electrons_per_atom": 3.2, "centre_eV": -4.04, "lower_mark_eV": -6.4, "upper_mark_eV": -1.5}}, "states_at_the_fermi_level_per_eV_per_atom": 0.56, "mean_states_per_eV_per_atom_in_ranges_from_the_fermi_level": {"−1.5 to 0 eV": 0.77, "−0.3 to 0 eV": 0.7, "0 to 0.3 eV": 0.46, "0 to 1.5 eV": 0.59}, "shares_at_the_fermi_level_percent": {"Fe 3d": 63, "Hf 5d": 16, "Ge 4p": 12, "Ge 4s": 2, "the rest": 7}, "states_at_the_fermi_level_per_eV_per_atom_of_its_element": {"Hf 5d": 0.55, "Fe 3d": 0.71, "Ge 4s": 0.027, "Ge 4p": 0.2}}, "ground_state": {"method": "r²SCAN", "program": "our DFT code", "energy_above_hull_meV_per_atom": 72, "magnetic_order": "antiferromagnetic"}, "notes_on_the_results": {"notes": ["Within 1.5 eV of the Fermi level the density of states, per eV and atom and averaged over about 0.1 eV, is highest (1.33) at the upper end of that range. Within 1.5 eV of the Fermi level it is lowest (0.32) at +1.05 eV."]}, "run_times": {"this_property": ["Our DFT code, r²SCAN single point with density of states (12 atoms, 300 k-points, 2,166-point k-mesh for the density of states, spin-polarised): 53 s on 16 vCPUs (AMD EPYC)."]}}